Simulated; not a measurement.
{"fragment": "Ir(CH2CHCH)", "formula": "IrC3H4", "face": "IrAl(110)", "about": "Part of a network of reactions for the thermal atomic layer deposition of IrAl on itself. The slab was cut from the crystal at rev-vdW-DF2's lattice (a = 3.006 Å), and is 6.5 Å thick, with its lowest 50% of atoms held and Al and Ir outermost. In rev-vdW-DF2 it had the lowest surface energy, by only 1 to 3%, of 8 endings of 5 low-index faces that aren't polar, each in its smallest cell, at chemical potentials midway between those of the film's equilibria with its two neighbouring solids. In rev-vdW-DF2's tests of this slab with Cl, CO and an adatom, a finer k-mesh than the energies' moved an energy of adsorption by up to 0.04 eV (2.2%), a wider cell (where the site was the same) by 0.02 eV (1.0%), and more held layers by 0.08 eV (4.1%), where the percentages are of those energies' mean size.", "method": "Plane-wave PAW DFT. rev-vdW-DF2 made the structures and vibrations, from starts that learned potentials proposed, and r²SCAN+rVV10, optB88-vdW and RPBE are single points on those structures. optB88-vdW is close kin to rev-vdW-DF2, so their agreement shows little, and RPBE has no dispersion, so it binds large fragments too weakly. A star marks what is adsorbed. Each fragment is alone in its cell on a clean face, where a film that grows is crowded and rough. Energies are electronic, with no zero-point energy unless they say so. The slab is Al32Ir32, with its lowest 32 atoms held, in a cell of 1.02 nm² by 25 Å, with a dipole correction. Its k-mesh is 2×2 shifted for structures and 3×3 for energies, which are extrapolated from a Gaussian smearing of 0.2 eV. Each energy had a search for lower electronic states. rev-vdW-DF2's also tested for a magnet, and the other methods have spin only where it found one. Free molecules and solids were relaxed in rev-vdW-DF2 too, in cells and meshes of their own, and each method has one cutoff for them and the slab. Atoms count as bonded within 1.22 times the sum of their covalent radii plus 0.1 Å, and hollows of different stacking aren't told apart. Wavenumbers are with the slab held still, so by the reduced mass the stretch of a bond to one of its atoms is too low, by up to about half where that atom is much the lighter.", "search": "The learned potential PET-MAD relaxed 112 starts, which were made by docking it at random sites. It then tried 64 changes to the lowest. Another learned potential relaxed 144 more starts. DFT relaxed 5 of the proposed structures.", "known_errors": ["Against 9 binding energies of H, O and small molecules on Ru, Rh and Ir, derived from measurements, the mean absolute error was 0.33 eV (29% of the mean size) in rev-vdW-DF2, 0.49 (43%) in r²SCAN+rVV10, 0.33 (29%) in optB88-vdW and 0.29 (25%) in RPBE. In rev-vdW-DF2, all of them were too strong. RPBE's error is mostly that of NH₃ and two alkanes, which it binds too weakly or not at all. In rev-vdW-DF2, 7 differences between them of over 0.2 eV (0.61 on average) were 25% off, and 100% had the right sign. So rev-vdW-DF2 missed our pass mark (0.2 eV and 25%, with differences under 50% off and 85% right in sign). Trends between faces are barely tested. No measured case had a halogen, a precursor or a large ligand, or was on Mo or a compound.", "In all 26 whole reactions that were checked against tabulated enthalpies (of metal halides, carbonyls and RuO₄), all four methods put the way from the gaseous precursor to the film too far uphill, by a mean 1.6 to 1.9 eV a molecule (47% to 57% of the mean size). Their spread doesn't show this error, and how it's shared among the steps is unknown.", "A random 75 early fragments were searched again, about three times as hard and from another seed. In rev-vdW-DF2 that found a state over 0.1 eV lower (3% of a mean formation energy) in 6 of them, by at most 0.8 eV. The larger ones among them had had about 50 to 65 starts on PET-MAD, where later ones have 112."], "first_starts_that_became_something_else_on_PET-MAD": {"IrH(CH2CHC)*": 1}, "formation_energy_eV": {"reaction": "Ir(solid) + 3 CH4(g) → Ir(CH2CHCH)* + 4 H2(g)", "rev-vdW-DF2": 3.58, "r²SCAN+rVV10": 3.84, "optB88-vdW": 3.54, "RPBE": 4.32, "range": "0.78 eV, 20% of their mean size (0.30 eV without RPBE)", "signs": "agree"}, "in_rev-vdW-DF2": {"bonded": "Ir to 2 Al and 2 Ir; C to 1 Ir", "bonds_to_the_slab_Å": {"Ir1–Al(s)": [2.38, 2.46], "Ir1–Ir(s)": [2.61, 2.85], "C2–Ir(s)": [2.06]}, "own_bonds_Å": {"Ir1–C2": 2.15, "C2–H3": 1.1, "Ir1–C4": 2.15, "C2–C4": 1.44, "C4–H5": 1.09, "Ir1–C6": 2.18, "C4–C6": 1.43, "C6–H7": 1.09, "C6–H8": 1.09}, "bader_charge_e": -0.94, "bader_charges_e": {"Ir1": -0.7, "C2": -0.24, "H3": 0.04, "C4": -0.07, "H5": 0.06, "C6": -0.12, "H7": 0.05, "H8": 0.05}, "work_function_eV": {"clean": 5.22, "with_it": 4.67}, "d_band_centre_of_the_bonded_atoms_when_clean_eV": -1.69, "largest_move_of_a_slab_atom_Å": 0.27, "wavenumbers_cm-1": "83 92 127 147 205 238 378 434 541 614 732 842 900 915 941 1124 1150 1180 1347 1433 3002 3010 3047 3101", "poses_and_their_eV_above_it_on_the_structures_mesh": [["Ir to 2 Al and 2 Ir; C to 1 Ir", 0.0], ["Ir to 2 Al and 2 Ir; C to 1 Ir", 0.17], ["Ir to 2 Al and 2 Ir; C to 1 Ir (×2)", 0.19], ["Ir to 2 Al and 2 Ir; C to 1 Ir (×3)", 0.25], ["Ir to 2 Al and 2 Ir; C to 1 Al and 1 Ir", 0.3]], "structure_Å": "Ir1 0.00 0.00 1.61; C2 -1.50 1.50 1.92; H3 -1.09 2.41 2.37; C4 -1.76 0.38 2.79; H5 -2.58 -0.32 2.62; C6 -0.68 0.09 3.68; H7 -0.12 0.90 4.14; H8 -0.68 -0.86 4.22; Al(s) 0.94 1.57 -0.03; Al(s) -1.10 -1.28 -0.07; Ir(s) -1.79 1.39 -0.11; Ir(s) 1.62 -1.02 -0.17"}, "run_times": ["a search for a fragment's poses with the learned potential PET-MAD (72 atoms): 638 s on 16 vCPUs (Intel Xeon).", "relaxations with a learned potential, and not DFT (72 atoms): 15 s on one shared H100.", "rev-vdW-DF2 relaxation of a slab, 6 runs (64 to 72 atoms): 18 to 168 s each on 16 vCPUs (AMD EPYC, Intel Xeon).", "rev-vdW-DF2 single point on a slab, with a search for lower electronic states, 3 runs (64 to 72 atoms): 13 to 1,016 s each on 16 vCPUs (AMD EPYC, Intel Xeon).", "r²SCAN+rVV10 single point on a slab, with a search for lower electronic states, 2 runs (64 to 72 atoms): 79 to 113 s each on 16 vCPUs (AMD EPYC).", "optB88-vdW single point on a slab, with a search for lower electronic states, 2 runs (64 to 72 atoms): 30 to 62 s each on 16 vCPUs (AMD EPYC, Intel Xeon).", "RPBE single point on a slab, with a search for lower electronic states, 2 runs (64 to 72 atoms): 19 to 34 s each on 16 vCPUs (AMD EPYC, Intel Xeon).", "rev-vdW-DF2 force constants of an adsorbate by finite differences in the DFT code, 2 runs (72 atoms): 244 to 492 s each on 16 vCPUs (AMD EPYC)."]}